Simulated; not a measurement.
{"formula": "La2Au7Al12", "space_group": "P-3", "property": "optical response and colour of a metal", "method": {"name": "r²SCAN", "program": "dft", "known_error": "In our tests on 21 metals, its reflectance near 633 nm missed the measured one by 4 percentage points in the median, but by 19 to 28 in copper, TiN and AuAl₂, and in an earlier test by 38 in VN."}, "notes": ["The spectrum is that of independent particles, without local fields or spin–orbit coupling. The free electrons' damping isn't calculated, but taken as 0.1 eV. The transitions between bands are smeared by 0.1 eV, and their lifetimes, which would smooth peaks and dips, are left out.", "A reflectance is a flat surface's at normal incidence, and the colour is that of its mirror reflection in daylight. They and ε are means over polarisations. The film is free-standing and has that mean ε, and the sunlight is AM1.5G. The sphere is far smaller than the wavelength, and a value for a range is a mean over photon energy. The dip is the lowest clear local minimum from 390 to 750 nm, and its place is only rough.", "r²SCAN puts the filled d bands of Au too high, so any transitions from them begin too low, in a true metal by some tenths of an eV. r²SCAN misplaces the f levels of La, so the transitions from or to them are unreliable.", "The lowest plasmon is taken as the first energy at which ε₁ rises through zero with an ε₂ under 2, or under 5 if that zero is sharp. The strongest peak of energy loss can lie far higher. Over 8 eV ε₁ often grazes zero, so the plasmon can be many eV wide, and another zero could have counted. Its energy hasn't been tested against measurement."], "structure": {"cell": {"a": 10.456, "c": 4.172}, "sites": [["La", "2d", "1/3", "2/3", 0.2376], ["Au", "1a", 0, 0, 0], ["Au", "6g", 0.1109, 0.4069, 0.7342], ["Al", "6g", 0.0552, 0.623, 0.7531], ["Al", "6g", 0.1199, 0.8529, 0.2336]], "relaxed_in": "r²SCAN", "starting_structure": "a calculated one from the Alexandria database"}, "values": {"unscreened_plasma_energy_of_free_electrons_eV": 4.02, "least_unscreened_plasma_energy_over_polarisations_eV": 3.47, "polarisation_of_plasmon_and_onset": "along c", "lowest_plasmon_eV": 14.32, "interband_onset_eV": null, "reflectance_percent": {"450 nm": 57, "550 nm": 60, "633 nm": 59, "650 nm": 59}, "permittivity_at_633_nm": {"ε1": -2.6, "ε2": 26}, "dip_in_reflectance": {"wavelength_nm": 390, "reflectance_percent": 54}, "interband_ε2": {"0.5 eV": 60, "0.75 eV": 45, "1 eV": 36, "1.25 eV": 30, "1.5 eV": 28, "2 eV": 25, "3 eV": 15, "5 eV": 5.8}, "plasmonic_quality_−ε1/ε2_at_633_nm": 0.1, "colour_CIELAB": {"L*": 82, "a*": -1, "b*": 2, "C*": 2}, "sunlight_absorbed_by_an_opaque_piece_percent": 38, "daylight_through_a_10_nm_film_percent": 18, "width_of_hyperbolic_range_eV": 0.0, "absorption_of_a_small_sphere_in_water_um2_per_um3": {"400 to 700 nm": 14, "700 to 1350 nm": 4.7}, "mean_interband_ε2_from_800_to_2500_nm": 38}, "ground_state": {"method": "r²SCAN", "program": "dft", "energy_above_hull_meV_per_atom": 61, "magnetic_order": "none"}, "notes_on_the_results": {"notes": ["The free electrons' plasma energy is 4.02 eV (3.5 across c and 4.9 along c). The plasmon is given for light polarised along c, where the crystal conducts best. With the transitions between bands, the lowest plasmon lies at 14.32 eV, where that polarisation's ε₁ rises through zero and ε₂, with the free electrons' part, is 0.91.", "For light polarised along c, the ε₂ of the transitions between bands is already over 1 at 0.3 eV, the lowest energy that is looked at, so no onset is given. A clear window, in which it stays under 1 just above the plasmon, is looked for only where the plasmon lies under 5 eV.", "At 633 nm, depending on the polarisation, it reflects 61% across c and 56% along c, a contrast of 6 points by the unrounded values.", "The absorption of a small sphere of it in water has no strong, clear peak between 0.5 and 5 eV, but rises to 88 μm² per μm³ by 5 eV. The sphere's plasmon needs ε₁ near −3.5 and a small ε₂.", "From 1.24 eV to 1.68 eV, ε₁ is negative for one polarisation and positive for another. But to count as hyperbolic it has to be larger in size than ε₂ in both, and no such range is 0.05 eV wide. Within that stretch it comes nearest at 1.44 eV, where ε is 3.5 + 31i across c and −7.7 + 22i along c."]}, "run_times": {"this_property": ["r²SCAN single point with independent-particle optics (21 atoms, 192 k-points, 238 bands, k·p interpolation between the k-points): 72 s on 16 vCPUs (Intel Xeon)."]}}